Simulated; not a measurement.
{"formula": "Y5Al2Sn", "space_group": "I4/mcm", "property": "relaxed structure and formation energy", "method": {"name": "r²SCAN", "program": "dft", "known_error": "On alloys and other crystals with few anions or none in our tests, it missed measured formation enthalpies by 0.05 eV per atom and volumes by 1.5% on average."}, "notes": ["A learned potential took the relaxation's first steps, and DFT finished it. No distortion of lower symmetry was looked for, except any that an order of spins or orbitals brings, so the crystal may be unstable against one.", "The values with spin–orbit coupling rest on a further run, with no atom moved and the spins started along c. All the others leave it out.", "The hull is built from a list of measured and predicted phases of these elements, in the same method. Most of those were relaxed by a learned potential and then loosely by DFT, which in a few left the potential's cell as it was.", "In our tests the cohesive energies of 22 transition metals missed by 0.4 eV per atom on average, and a compound carries its elements' errors in proportion.", "The states at the Fermi level are averaged over about 0.1 eV.", "A label such as Y1 counts that element's sites, in the structure's order.", "The formation energy is relative to hcp Y (ferromagnetic in r²SCAN, unlike the real metal; the moments lower it by about 40 meV per atom), fcc Al and grey Sn.", "Our list of phases has no other structure of this formula, so none was compared.", "r²SCAN puts grey tin, the reference for Sn, about 0.1 eV per atom too far below white tin, the metal (against the real difference in Mehl et al., arXiv:2010.07168). So a metal's formation energy can be about 0.1 eV too high for each Sn atom, as our fit to measured intermetallics also finds, with a wide scatter. That changes its energy above the hull only where elemental Sn is a competing phase."], "caution": "Some of these results are doubtful; see the notes after them.", "values": {"formation_energy_eV_per_atom": -0.541, "energy_above_hull_meV_per_atom": 0, "cohesive_energy_eV_per_atom": 4.42, "band_gap_eV": 0.0, "states_at_fermi_level_per_eV_per_atom": 0.62, "unenhanced_sommerfeld_coefficient_mJ_per_K2_per_mol_of_atoms": 1.46, "density_g_per_cm3": 4.67, "volume_Å3_per_atom": 27.46, "magnetic_order": "ferromagnetic", "kind_of_order_is_decided_in_this_method": false, "net_moment_μB_per_formula_unit": 0.71, "formation_energy_with_spin_orbit_eV_per_atom": -0.542, "band_gap_with_spin_orbit_eV": 0.0, "states_at_fermi_level_with_spin_orbit_per_eV_per_atom": 0.62, "dimensions_of_bonding": 3, "is_polar": false, "nearest_neighbours_Å": {"Al–Al": 2.81, "Y–Al": 3.08, "Y–Sn": 3.31}, "neighbours": {"Y1": "4 Al at 3.16 Å, 2 Sn at 3.45 Å and 8 Y at 3.59 Å", "Y2": "3 Al (2 at 3.08 and 1 at 3.11 Å), 2 Sn at 3.31 Å and 7 Y at 3.46 to 4.02 Å", "Al": "1 Al at 2.81 Å and 8 Y (4 at 3.08, 2 at 3.11 and 2 at 3.16 Å)", "Sn": "10 Y (8 at 3.31 and 2 at 3.45 Å)"}, "lowest_mixture_of_other_formulas": [{"formula": "Y3Al2", "space_group": "I4/mcm", "share_of_atoms": 0.417, "formation_energy_eV_per_atom": -0.4, "structure_is_by_analogy": true}, {"formula": "Y5Sn3", "space_group": "P6_3/mcm", "share_of_atoms": 0.333, "formation_energy_eV_per_atom": -0.866, "structure_is_from": "the Materials Project"}, {"formula": "Y2Al", "space_group": "Pnma", "share_of_atoms": 0.25, "formation_energy_eV_per_atom": -0.336, "structure_is_from": "the Materials Project"}], "energy_above_that_mixture_meV_per_atom": -2}, "structure": {"cell": {"a": 7.979, "c": 13.802}, "sites": [["Y", "4c", 0, 0, 0], ["Y", "16l", 0.1653, 0.6653, 0.1456], ["Al", "8h", 0.3755, 0.8755, 0], ["Sn", "4a", 0, 0, 0.25]], "relaxed_in": "r²SCAN", "before_relaxation": {"source": "a calculated one from the Alexandria database", "space_group": "I4/mcm", "cell": {"a": 7.955, "c": 13.873}, "sites": [["Y", "4c", 0, 0, 0], ["Y", "16l", 0.1649, 0.6649, 0.1463], ["Al", "8h", 0.3752, 0.8752, 0], ["Sn", "4a", 0, 0, 0.25]]}}, "notes_on_the_results": {"notes": ["The relaxed crystal is itself among the listed phases, one from Alexandria.", "The magnetic order is undecided, since the lowest states are too close to rank with confidence. DFT often gives a metal weak moments that the real one lacks, so this one's may not be real."]}, "run_times": {"relaxation_and_ground_state": ["The learned potential PET-MAD, first guess at the structure, which DFT may not use (16 atoms): 12 s on 4 vCPUs (AMD EPYC).", "r²SCAN single point, 3 runs (16 atoms): from 21 s (3×3×3 k-mesh, spin-polarised) to 29 s (200 k-points) on 4 vCPUs, summing to 73 s.", "r²SCAN single point, 9 runs (spin-polarised): from 18 s to 1.8 min (both of those: 16 atoms, 5×5×5 k-mesh, light settings) on 16 vCPUs, summing to 8.0 min.", "r²SCAN relaxation (16 atoms, 5×5×5 k-mesh, spin-polarised, 7 steps): 3.2 min on 16 vCPUs (AMD EPYC).", "r²SCAN single point with band energies (16 atoms, 200 k-points, bands at 70 k-points, spin-polarised): 78 s on 16 vCPUs (AMD EPYC).", "r²SCAN single point with density of states (16 atoms, 75 k-points, 600-point k-mesh for the density of states, spin-polarised): 45 s on 16 vCPUs (AMD EPYC).", "r²SCAN+SOC single point with density of states (16 atoms, 75 k-points, 600-point k-mesh for the density of states): 4.5 min on 16 vCPUs (Intel Xeon).", "Together these used 4.8 vCPU-hours."]}}